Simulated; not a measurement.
{"formula": "Mg2NiAg", "space_group": "P4/mmm", "property": "electric field gradients and quadrupole couplings", "method": {"name": "r²SCAN", "program": "our DFT code", "known_error": "In our tests on 74 crystals, none a known magnet or with a U, 83 quadrupole couplings lay typically 10% from the measured ones, but small ones can be far off, and in four salts with nearly degenerate d orbitals Fe's Mössbauer splittings were mostly 1.6 to 3 times too large."}, "notes": ["The gradients are for atoms at rest. Vzz is the tensor's principal value of largest size. A coupling is the size of eQVzz/h, for the isotope's tabulated quadrupole moment Q (Stone, IAEA, INDC(NDS)-0833, 2021).", "The gradient at Ni is less sure than the known error says. In our repeats of gradients over 0.3 × 10²¹ V/m² that passed our other checks, our DFT code's and VASP's sizes differed by over a quarter at 17 of 48 sites of Ni and 12 of 44 of Ir, against 4% of all others.", "The gradients are those of the magnetic state, whose order, uneven filling of the orbitals or slight distortion can give a site a gradient or an asymmetry that the structure's symmetry forbids. Where it makes a site's atoms differ, the largest is given. An NQR line leaves out the hyperfine field of that order, which would split it."], "caution": "Some of these results are doubtful; see the notes after them.", "values": {"sites": {"Mg": {"Vzz_1e21_V_per_m2": 0.07, "asymmetry": 0.0, "Vzz_axis": "along c", "isotope": "25Mg", "quadrupole_coupling_size_MHz": 0.35, "highest_NQR_line_MHz": 0.105}, "Ni": {"Vzz_1e21_V_per_m2": -0.94, "asymmetry": 0.0, "isotope": "61Ni", "quadrupole_coupling_size_MHz": 3.67, "highest_NQR_line_MHz": 1.84}, "Ag": {"Vzz_1e21_V_per_m2": null}}}, "structure": {"cell": {"a": 3.062, "c": 6.785}, "sites": [["Mg", "2g", 0, 0, 0.2217], ["Ni", "1c", 0.5, 0.5, 0], ["Ag", "1d", 0.5, 0.5, 0.5]], "relaxed_in": "r²SCAN", "starting_structure": "a calculated one, made by putting other elements into a structure from the Materials Project or the Crystallography Open Database and relaxing it with the learned potential PET-OMat"}, "ground_state": {"method": "r²SCAN", "program": "our DFT code", "energy_above_hull_meV_per_atom": 42, "magnetic_order": "antiferromagnetic", "kind_of_order_is_decided_in_this_method": false}, "notes_on_the_results": {"notes": ["In 10²¹ V/m², Vzz comes out as +0.16 (asymmetry 0.00) at Ag. That isn't given as a value, since it changes much with the k-points.", "At Ni, a coarser mesh of k-points may change the gradient by up to a quarter, or by 0.04 × 10²¹ V/m² where it is small.", "The remaining notes are on the crystal's structure and ground state.", "Learned potentials relaxed some other structures of this formula and put them higher, and DFT didn't calculate them, so one may still be lower.", "The magnetic order is undecided, since the lowest states are too close to rank with confidence. DFT often gives a metal weak moments that the real one lacks, so this one's may not be real."]}, "run_times": {"this_property": ["Our DFT code, r²SCAN single point with electric field gradients, 2 runs (8 atoms, spin-polarised): 18 s (1,452 k-points) and 62 s (3,136 k-points) on 16 vCPUs (AMD EPYC)."]}}